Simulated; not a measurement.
{"fragment": "Al(dmap)(CH3)2", "formula": "AlC7H18NO", "abbreviations": {"dmap": "1-dimethylamino-2-propoxide, C5H12NO"}, "face": "Ni(111)", "about": "Part of a network of reactions for the thermal atomic layer deposition of Ni on itself. The slab was cut from the crystal at rev-vdW-DF2's lattice (a = 3.497 Å), and is 6.1 Å thick, with its lowest 50% of atoms held. It's a magnet in rev-vdW-DF2, with up to 0.7 μB on an atom, and the learned potentials that proposed its structures take no spin. In rev-vdW-DF2's tests of this slab with Cl, CO and an adatom, a finer k-mesh than the energies' moved an energy of adsorption by up to 0.01 eV (0.8%), a wider cell (where the site was the same) by 0.007 eV (0.4%), and more held layers by 0.01 eV (0.6%), where the percentages are of those energies' mean size. r²SCAN+rVV10 makes the clean slab a stronger magnet than rev-vdW-DF2 does (0.81 μB an atom against 0.65), and can stand apart on it: counted from CH₄ and H₂, it puts a C atom 0.48 eV higher, against at most 0.13 on the pure metals without spin.", "method": "Plane-wave PAW DFT. rev-vdW-DF2 made the structures and vibrations, from starts that learned potentials proposed, and r²SCAN+rVV10, optB88-vdW and RPBE are single points on those structures. optB88-vdW is close kin to rev-vdW-DF2, so their agreement shows little, and RPBE has no dispersion, so it binds large fragments too weakly. A star marks what is adsorbed. Each fragment is alone in its cell on a clean face, where a film that grows is crowded and rough. Energies are electronic, with no zero-point energy unless they say so. The slab is Ni100, with its lowest 50 atoms held, in a cell of 1.32 nm² by 25 Å, with a dipole correction. Its k-mesh is 2×2 shifted for structures and 2×2 shifted for energies, which are extrapolated from a Gaussian smearing of 0.2 eV. Each energy had a search for lower electronic states. rev-vdW-DF2's also tested for a magnet, and the other methods have spin only where it found one. Free molecules and solids were relaxed in rev-vdW-DF2 too, in cells and meshes of their own, and each method has one cutoff for them and the slab. Atoms count as bonded within 1.22 times the sum of their covalent radii plus 0.1 Å, and hollows of different stacking aren't told apart. Wavenumbers are with the slab held still, so by the reduced mass the stretch of a bond to one of its atoms is too low, by up to about half where that atom is much the lighter.", "search": "The learned potential PET-MAD relaxed 112 starts, which were made by docking it at random sites. It then tried 96 changes to the lowest. Another learned potential relaxed 144 more starts. DFT relaxed 6 of the proposed structures. Its state came from none of those searches' starts, but from a second search or a saddle's descent.", "known_errors": ["Against 9 binding energies of H, O and small molecules on Ru, Rh and Ir, derived from measurements, the mean absolute error was 0.33 eV (29% of the mean size) in rev-vdW-DF2, 0.49 (43%) in r²SCAN+rVV10, 0.33 (29%) in optB88-vdW and 0.29 (25%) in RPBE. In rev-vdW-DF2, all of them were too strong. RPBE's error is mostly that of NH₃ and two alkanes, which it binds too weakly or not at all. In rev-vdW-DF2, 7 differences between them of over 0.2 eV (0.61 on average) were 25% off, and 100% had the right sign. So rev-vdW-DF2 missed our pass mark (0.2 eV and 25%, with differences under 50% off and 85% right in sign). Trends between faces are barely tested. No measured case had a halogen, a precursor or a large ligand, or was on Mo or a compound.", "In all 26 whole reactions that were checked against tabulated enthalpies (of metal halides, carbonyls and RuO₄), all four methods put the way from the gaseous precursor to the film too far uphill, by a mean 1.6 to 1.9 eV a molecule (47% to 57% of the mean size). Their spread doesn't show this error, and how it's shared among the steps is unknown.", "A random 75 early fragments were searched again, about three times as hard and from another seed. In rev-vdW-DF2 that found a state over 0.1 eV lower (3% of a mean formation energy) in 6 of them, by at most 0.8 eV. The larger ones among them had had about 50 to 65 starts on PET-MAD, where later ones have 112."], "first_starts_that_became_something_else_on_PET-MAD": {"Al(dmap)(CH3)* + CH3*": 68, "Al(dmap)* + 2 CH3*": 18}, "adsorption_energy_eV": {"reaction": "Al(dmap)(CH3)2(g) → Al(dmap)(CH3)2*", "rev-vdW-DF2": -1.44, "r²SCAN+rVV10": -1.88, "optB88-vdW": -1.51, "RPBE": 0.78, "range": "2.66 eV, 190% of their mean size (0.44 eV without RPBE)", "signs": "differ, but only by RPBE's"}, "formation_energy_eV": {"reaction": "Al(solid) + 7 CH4(g) + H2O(g) + NH3(g) → Al(dmap)(CH3)2* + 7.5 H2(g)", "rev-vdW-DF2": 2.78, "r²SCAN+rVV10": 2.9, "optB88-vdW": 2.39, "RPBE": 6.58, "range": "4.19 eV, 114% of their mean size (0.51 eV without RPBE)", "signs": "agree"}, "desorption": {"about": "Whole, by detailed balance with an ideal gas, assuming that every collision sticks with no barrier, on 15 sites a nm². It may react sooner. The adsorbate's atoms vibrate harmonically on a rigid slab, with imaginary modes and those under 50 cm⁻¹ raised to that, which understates the entropy of what is loosely bound.", "°C": [200, 300, 400], "rev-vdW-DF2_zero_point_change_on_adsorbing_eV": -0.03, "free_energy_of_adsorption_at_10_Pa_eV": {"rev-vdW-DF2": [0.0, 0.3, 0.6], "r²SCAN+rVV10": [-0.44, -0.14, 0.15], "optB88-vdW": [-0.07, 0.23, 0.53]}, "log10_rate_constant_per_s": {"rev-vdW-DF2": [3.8, 6.4, 8.2], "r²SCAN+rVV10": [-0.9, 2.5, 4.9], "optB88-vdW": [3.1, 5.8, 7.7], "range": [4.7, 3.9, 3.3]}, "unbound_at_this_structure_or_too_weakly_bound_for_a_rate_in": ["RPBE"]}, "in_rev-vdW-DF2": {"bonded": "Al to 3 Ni; C to 1 Ni; O to 1 Ni; N to 1 Ni", "bonds_to_the_slab_Å": {"Al1–Ni(s)": [2.38, 2.44, 2.63], "C2–Ni(s)": [2.07], "O16–Ni(s)": [2.04], "N20–Ni(s)": [2.16]}, "own_bonds_Å": {"Al1–C2": 2.19, "Al1–C6": 1.97, "C10–C14": 1.52, "Al1–O16": 1.81, "C14–O16": 1.43, "C14–C17": 1.54, "C17–N20": 1.5, "N20–C21": 1.48, "N20–C25": 1.49}, "bader_charge_e": 0.37, "bader_charges_e": {"Al1": 2.23, "C2": -0.51, "C6": -0.69, "C10": 0.03, "C14": 0.5, "O16": -1.27, "C17": 0.26, "N20": -0.9, "C21": 0.28, "C25": 0.28}, "work_function_eV": {"clean": 5.34, "with_it": 4.11}, "d_band_centre_of_the_bonded_atoms_when_clean_eV": -1.46, "moment_of_the_cell_μB": {"clean": 64.57, "with_it": 63.4}, "largest_move_of_a_slab_atom_Å": 0.27, "wavenumbers_cm-1": "66 76 77 89 99 111 117 140 146 167 174 175 198 209 216 231 255 290 308 335 342 381 396 417 444 460 513 543 555 629 651 657 677 817 866 880 933 968 995 1026 1074 1081 1108 1137 1154 1169 1188 1207 1252 1277 1312 1344 1355 1356 1380 1389 1394 1398 1406 1408 1418 1423 1431 1436 1441 1445 2650 2824 2855 2866 2877 2886 2897 2922 2942 2962 2986 2990 2996 3000 3006 3009 3022 3027", "poses_and_their_eV_above_it_on_the_structures_mesh": [["Al to 3 Ni; C to 1 Ni; O to 1 Ni; N to 1 Ni", 0.0], ["O to 1 Ni", 0.22], ["O to 1 Ni", 0.29], ["Al to 3 Ni; O to 1 Ni", 0.36]], "structure_Å": "Al1 0.00 0.00 2.06; C2 -1.51 -1.58 2.25; H3 -0.73 -1.75 3.03; H4 -1.88 -2.61 2.10; H5 -2.33 -1.01 2.72; C6 -0.30 1.17 3.62; H7 -0.14 0.64 4.57; H8 -1.33 1.57 3.61; H9 0.38 2.04 3.59; C10 2.85 -1.62 3.99; H11 2.14 -1.18 4.71; H12 2.56 -2.66 3.79; H13 3.85 -1.63 4.46; C14 2.85 -0.83 2.69; H15 3.56 -1.33 1.98; O16 1.55 -0.94 2.11; C17 3.30 0.64 2.87; H18 3.23 0.92 3.94; H19 2.62 1.30 2.31; N20 4.69 0.98 2.40; C21 5.69 0.08 3.03; H22 5.56 -0.95 2.67; H23 6.70 0.41 2.73; H24 5.60 0.11 4.13; C25 4.97 2.35 2.89; H26 4.22 3.05 2.49; H27 5.96 2.67 2.55; H28 4.93 2.38 4.00; Ni(s) 1.33 -1.11 0.09; Ni(s) 0.03 1.09 -0.05; Ni(s) -1.21 -1.11 0.26; Ni(s) 4.95 1.02 0.26"}, "doubts": ["Some of these results are doubtful; see the notes after them."], "notes_on_the_results": {"doubts": ["In DFT 1 of its 6 starts didn't stay whole, and the lowest of those became Al(dmap)(CH3)* + CH3*, so this minimum may be a high and short-lived one, whose energy is no guide to how strongly the face binds it."]}, "run_times": ["a search for a fragment's poses with the learned potential PET-MAD (128 atoms): 1,281 s on 16 vCPUs (Intel Xeon).", "relaxations with a learned potential, and not DFT (128 atoms): 35 s on one shared H100.", "rev-vdW-DF2 relaxation of a slab, 7 runs (100 to 128 atoms): 535 to 2,571 s each on 16 vCPUs (AMD EPYC, AMD EPYC 9755, Intel Xeon).", "rev-vdW-DF2 single point on a slab, with a search for lower electronic states, 3 runs (100 to 128 atoms): 339 to 727 s each on 16 vCPUs (AMD EPYC, AMD EPYC 9755, Intel Xeon).", "r²SCAN+rVV10 single point on a slab, with a search for lower electronic states, 2 runs (100 to 128 atoms): 732 to 1,694 s each on 16 vCPUs (AMD EPYC 9755, Intel Xeon).", "optB88-vdW single point on a slab, with a search for lower electronic states, 2 runs (100 to 128 atoms): 526 to 751 s each on 16 vCPUs (AMD EPYC 9755, Intel Xeon).", "RPBE single point on a slab, with a search for lower electronic states, 2 runs (100 to 128 atoms): 389 to 492 s each on 16 vCPUs (AMD EPYC 9755, Intel Xeon).", "rev-vdW-DF2 force constants of an adsorbate by finite differences in the DFT code, 5 runs (128 atoms): 3,138 to 3,951 s each on 16 vCPUs (AMD EPYC 9755)."]}